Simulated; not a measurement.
{"material": "amorphous Ta₀.₉Sr₀.₁O₂.₃₅ on GaAs", "family": "amorphous insulators on silicon, germanium and other cubic channels", "design": {"channel": "GaAs", "host": "Ta", "guest": "Sr", "share": 0.1, "nitrogen": 0}, "what": "band alignment of amorphous Ta₀.₉Sr₀.₁O₂.₃₅ and GaAs(001), as the mean of 10 stacks", "method": "A stack is periodic, with two abrupt interfaces on GaAs(001), and has no native oxide, interlayer, hydrogen or fixed charge. Both of the channel's faces end in Ga. The insulator has just enough extra anions to take the electrons of the faces' cut bonds. The insulator was melted and quenched between the faces by the learned potential PET-MAD, with every mass set to 25 u, under restraints that keep the channel whole, its back bonds free of anions, the anions apart and the film unpolarised. Then r²SCAN relaxed it for up to about eight steps at one k-point, with the channel's inner planes held, and lined up the two sides by the potentials at their atoms. The insulator's edges are medians over 6 cells of the glass alone, which PET-MAD quenched and r²SCAN relaxed. They are from PBE0 with 1/ε∞ of exact exchange, in one snapshot of PET-MAD's zero-point and 300 K vibrations. The channel's edges are HSE06's at r²SCAN's lattice, with the valence edge raised as spin–orbit coupling raises r²SCAN's. The code is our DFT code, but for the channel's lattice and spin–orbit shift and the glass's ε∞, which are VASP's. The optical permittivity is from r²SCAN in VASP.", "check_against_measurements": {"summary": "This method failed its check, against internal photoemission from one group on 12 channels and photoemission from seven groups on silicon. Between channels, a change in the insulator's conduction edge over the channel's valence edge was 0.68 eV off (root mean square), where 0.5 was allowed and predicting no change gives 0.70. A change of insulator was 0.69 eV off for electrons, against 0.64, and 0.87 for holes, against 0.92. Without silica, both were about twice as far off as predicting no change. Against internal photoemission, the conduction edges of insulators other than silica lay 0.5 eV too low on silicon, on average, and 0.5 eV too high on germanium. Barriers for holes were 0.7 eV too high on average, and Al₂O₃'s and HfO₂'s on silicon 0.9 to 2.3 eV too high. Nine of the alloy channels weren't compared, SiGe among them. The channel's gap, which the barrier for electrons subtracts, is unchecked, as are the density, the permittivity and the bonds.", "properties": {}}, "caveats": ["The potential feels no long-range field, and it sets where the ions near the interface end up, and so the interface's dipole. Melting eight pairs again in r²SCAN moved their mean barriers by up to 0.7 eV, and the standard errors leave that out.", "A stack has a gap if r²SCAN gives it over 0.3 eV at its one k-point. The others are averaged in, and the mean is unsound if they are the majority.", "By our own rule, a cell is partly crystallised if its cations' strongest Bragg peak is over half a perfect crystal's. Glassy ones have 0.15 to 0.4 of it, and some lie between.", "The hybrid's gaps of these glasses can miss those of real films by about 2 eV either way. Silica's is 9.9 eV against a measured 8.9 (Afanas'ev and Stesmans, 2000)."], "percent_of_stacks_with_a_gap": 100.0, "channel_gap_ev": 1.231, "values": {"electron_barrier_ev": 1.074, "hole_barrier_ev": 3.429, "insulator_gap_ev": 5.734, "density_g_cm3": 6.821, "optical_permittivity": 3.843}, "standard_errors_of_sampling": {"electron_barrier_ev": 0.129, "hole_barrier_ev": 0.143, "insulator_gap_ev": 0.065, "density_g_cm3": 0.114, "optical_permittivity": 0.103}, "standard_deviation_between_stacks_ev": 0.403, "with_the_glass_edges_from": {"r2scan": {"electron_barrier_ev": 0.336, "hole_barrier_ev": 2.443}, "hse06": {"electron_barrier_ev": 0.726, "hole_barrier_ev": 3.127}, "dielectric_dependent_pbe0_at_rest": {"electron_barrier_ev": 1.165, "hole_barrier_ev": 3.61}}, "partly_crystallised_but_counted_with_the_rest": {"stacks": "0 of 10", "cells_of_the_glass": "0 of 6"}, "definitions": "The barrier for holes is the channel's valence edge less the insulator's, and that for electrons is the insulator's conduction edge less the channel's. By our own rule, the glass's valence edge passes over one filled level for every 20 anions, which in oxides usually puts it 0.2 to 0.7 eV under the highest, and with nitrogen can put it further. Its conduction edge passes over up to as many empty levels that are spread over fewer than ten atoms.", "run_times": ["r²SCAN and HSE06 on the channel's crystal in our DFT code (8 atoms): 46 s on 16 vCPUs (Intel Xeon).", "melt, quench and vibrations of the glass with PET-MAD, 6 runs (97 atoms): 2,061 to 2,220 s each on 4 vCPUs (AMD EPYC).", "r²SCAN relaxation of the glass in our DFT code, 6 runs (97 atoms): 237 to 556 s each on 16 vCPUs (AMD EPYC, Intel Xeon).", "levels of the glass in our DFT code, once with HSE06 and twice with dielectric-dependent PBE0, 6 runs (97 atoms): 220 to 418 s each on 16 vCPUs (AMD EPYC, Intel Xeon).", "melt and quench of the insulator on the channel with PET-MAD, 10 runs (227 atoms): 499 to 1,467 s each on 16 vCPUs (AMD EPYC, Intel Xeon).", "r²SCAN relaxation of the stack in our DFT code, 10 runs (227 atoms): 198 to 867 s each on 16 vCPUs (Intel Xeon)."]}